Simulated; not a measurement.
{"formula": "Zn4B6O13", "space_group": "I-43m", "property": "effective masses", "method": {"name": "r²SCAN without spin–orbit coupling or phonons, as the bare bands' conductivity masses, averaged over each edge's carriers at 300 K", "program": "The DFT code and BoltzTraP2 26.3.1"}, "notes": ["The distance to the next band is the least at one k-point, among the states within 0.1 eV of the edge.", "The remaining notes are on the crystal's structure and ground state.", "The gap in r²SCAN is typically 20 to 30% too narrow, by our tests."], "caution": "Some of these results are doubtful; see the notes after them.", "structure": {"cell": {"a": 7.463}, "sites": [["Zn", "8c", 0.1527, 0.1527, 0.1527], ["B", "12d", 0.25, 0.5, 0], ["O", "2a", 0, 0, 0], ["O", "24g", 0.14, 0.14, 0.4151]], "relaxed_in": "r²SCAN", "starting_structure": "a measured one from the Crystallography Open Database"}, "values": {"electron_mass_mₑ": 0.66, "electron_density_of_states_mass_mₑ": 0.64, "effective_density_of_conduction_states_at_300_K_per_cm3": 1.3e+19, "conduction_bottom_at": "Γ", "distance_to_the_next_conduction_band_eV": 3.74, "hole_mass_mₑ": 4.6, "hole_density_of_states_mass_mₑ": 14, "effective_density_of_valence_states_at_300_K_per_cm3": 1.3e+21, "valence_top_at": "N", "distance_to_the_next_valence_band_eV": 0.0}, "ground_state": {"method": "r²SCAN", "program": "dft", "energy_above_hull_meV_per_atom": 0, "magnetic_order": "none"}, "notes_on_the_results": {"on_the_method": {"known_error": "We have no test on bands as narrow as its holes', whose masses depend strongly on the functional, and whose real carriers often hop as small polarons, while in our tests the electrons' masses of 12 semiconductors were 8% off HSE06's."}}, "run_times": {"this_property": ["r²SCAN single point with band energies (23 atoms, 4×4×4 k-mesh, bands at 20 k-points): 8 s on 4 vCPUs (AMD EPYC).", "r²SCAN single point with band energies, 4 runs (23 atoms, 4×4×4 k-mesh): from 11 s (bands at 134 k-points) to 23 s (bands at 320 k-points) on 16 vCPUs (AMD EPYC), summing to 69 s.", "BoltzTraP2, band interpolation and Boltzmann transport (23 atoms, 10 bands, 236 irreducible k-points): 7 s on 4 vCPUs (Intel Xeon).", "Together these used 19 vCPU-minutes."]}}